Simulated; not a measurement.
{"formula": "ScGaSn", "space_group": "Cmcm", "property": "Bader charges", "method": {"name": "r²SCAN, with Bader's analysis of the density", "program": "our DFT code", "known_error": "In our tests on over 100 crystals, our DFT code's and VASP's mean charges of an element differed by 0.01 e in the median, and by about 0.3 e at most, in perchlorates, where our DFT code's match a calculation with all the electrons."}, "notes": ["A Bader charge is not an oxidation state: in a salt it's usually smaller, and in an alloy it also counts how the atoms share the space.", "Our own script averages the atoms' charges, and gives any maximum of the density on a bond between two like atoms of a non-metal or metalloid to those atoms.", "Electrons between the atoms, as in an electride, count as an atom's unless the density has a maximum there.", "The values leave out spin–orbit coupling."], "structure": {"cell": {"a": 4.157, "b": 14.761, "c": 4.09}, "sites": [["Sc", "4c", 0, 0.0971, 0.25], ["Ga", "4c", 0, 0.7457, 0.25], ["Sn", "4c", 0, 0.4248, 0.25]], "relaxed_in": "r²SCAN", "starting_structure": "a calculated one from the Alexandria database"}, "values": {"mean_charges_e": {"Sc": 1.42, "Ga": -0.42, "Sn": -1.0}, "mean_basin_volumes_Å3": {"Sc": 12.3, "Ga": 21.7, "Sn": 28.8}}, "ground_state": {"method": "r²SCAN", "program": "our DFT code", "energy_above_hull_meV_per_atom": 108, "magnetic_order": "none"}, "run_times": {"this_property": ["Our DFT code, r²SCAN single point with Bader charges (6 atoms, 672 k-points): 29 s on 4 vCPUs (Intel Xeon)."]}}